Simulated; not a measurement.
{"formula": "SmPt2Si2", "space_group": "P4/nmm", "property": "relaxed structure and formation energy", "method": {"name": "r²SCAN", "program": "our DFT code", "known_error": "On compounds of trivalent lanthanides with 4f in the core in our tests, it missed measured volumes by 1.5% and five formation enthalpies by 0.1 eV per atom on average. Its competing phases and elements may have used one too. Put on one zero, their energies agreed within 0.13 meV per atom in nine of ten, but about one magnetic run in fifty ended in another state."}, "notes": ["A learned potential took the relaxation's first steps, and DFT finished it. No distortion of lower symmetry was looked for, except any that an order of spins or orbitals brings, so the crystal may be unstable against one.", "The values with spin–orbit coupling rest on a further run, with no atom moved. All the others leave it out. In our tests on six compounds, our DFT code and VASP differed by 0.01 eV per atom on average in the coupling's effect on the formation energy. The coupling's change in the states at the Fermi level is from a coarse mesh of k-points, which in our tests left it up to 0.06 per eV per atom off.", "The hull is built from a list of measured and predicted phases of these elements, in the same method. Most of those were relaxed by a learned potential and then loosely by DFT, which in a few left the potential's cell as it was.", "The states at the Fermi level are averaged over about 0.1 eV.", "A label such as Pt1 counts that element's sites, in the structure's order.", "The formation energy is relative to rhombohedral Sm, fcc Pt and diamond Si.", "Sm is calculated as trivalent, with its 4f electrons held in the core, so their moment and levels are left out. Its PAW file is pslibrary's, regenerated with an added f projector that was set by agreement with VASP.", "Holding 4f in the core leaves false steps in formation energy from one lanthanide to the next. The energy above the hull mostly cancels these steps. A frozen 4f shell overstates the lanthanides' contraction. In our r²SCAN tests against measured cells, insulators' volumes were typically 2% too large with Pr or Nd and 1 to 2% too small with Dy to Tm, against 0.5% too large with Y, La or Lu.", "Its values with spin–orbit coupling are our DFT code's without it, plus the changes that VASP finds in r²SCAN, since our DFT code can't add it with our PAW files that hold 4f electrons in the core."], "values": {"formation_energy_eV_per_atom": -1.193, "energy_above_hull_meV_per_atom": 0, "band_gap_eV": 0.0, "states_at_fermi_level_per_eV_per_atom": 0.45, "unenhanced_sommerfeld_coefficient_mJ_per_K2_per_mol_of_atoms": 1.05, "density_g_per_cm3": 11.33, "volume_Å3_per_atom": 17.49, "magnetic_order_without_4f_moments": "none", "formation_energy_with_spin_orbit_eV_per_atom": -1.165, "band_gap_with_spin_orbit_eV": 0.0, "states_at_fermi_level_with_spin_orbit_per_eV_per_atom": 0.46, "dimensions_of_bonding": 3, "is_polar": false, "nearest_neighbours_Å": {"Pt–Si": 2.41, "Sm–Si": 3.2}, "neighbours": {"Sm": "8 Si (4 at 3.20 and 4 at 3.22 Å) and 8 Pt (4 at 3.22 and 4 at 3.27 Å) [1 more Si at 3.79 Å]", "Pt1": "4 Si at 2.48 Å, 4 Pt at 2.99 Å and 4 Sm at 3.27 Å", "Pt2": "5 Si (1 at 2.41 and 4 at 2.43 Å) and 4 Sm at 3.22 Å", "Si1": "4 Pt at 2.43 Å, 4 Si at 2.99 Å and 4 Sm at 3.20 Å", "Si2": "5 Pt (1 at 2.41 and 4 at 2.48 Å) and 4 Sm at 3.22 Å [1 more Sm at 3.79 Å]"}, "lowest_mixture_of_other_formulas": [{"formula": "Sm2Pt3Si5", "space_group": "Ibam", "share_of_atoms": 0.414, "formation_energy_eV_per_atom": -1.054, "structure_is_from": "the Materials Project"}, {"formula": "Sm2Pt7Si4", "space_group": "Pnma", "share_of_atoms": 0.359, "formation_energy_eV_per_atom": -1.099, "structure_is_by_analogy": true}, {"formula": "Sm3Pt4Si4", "space_group": "Immm", "share_of_atoms": 0.228, "formation_energy_eV_per_atom": -1.22, "structure_is_from": "Alexandria"}], "energy_above_that_mixture_meV_per_atom": -85}, "measured": ["The measured magnetic order is antiferromagnetic, apparently with many Sm moments left disordered, down to 1.8 K, by magnetic susceptibility, on a single crystal (Fushiya et al., arXiv:1409.8474, 2014). The calculation holds the 4f electrons of Sm in the core, and so leaves out their moments.", "The measured Néel temperature is 5.1 K, from magnetisation and heat capacity, on a single crystal (Fushiya et al., arXiv:1409.8474, 2014). The calculation holds the 4f electrons of Sm in the core, and so leaves out their moments.", "The measured direction of the moments is along c, down to 1.8 K, by magnetic susceptibility, on a single crystal (Fushiya et al., arXiv:1409.8474, 2014). The calculation holds the 4f electrons of Sm in the core, and so leaves out their moments.", "The measured Sommerfeld coefficient is about 350 mJ/K² per mole of formula units, in the antiferromagnetic phase, below 1 K, from the specific heat, on a single crystal (Fushiya et al., arXiv:1409.8474, 2014).", "A real order can be non-collinear, or repeat over a longer distance than any of the few arrangements that are calculated.", "Measured: Sommerfeld coefficient 70 mJ/(K² mol of atoms) (roughly, in the antiferromagnetic phase, below 1 K, from the specific heat, on a single crystal)."], "structure": {"origin_choice": 2, "cell": {"a": 4.224, "c": 9.8}, "sites": [["Sm", "2c", 0.25, 0.25, 0.255], ["Pt", "2a", 0.75, 0.25, 0], ["Pt", "2c", 0.25, 0.25, 0.6219], ["Si", "2b", 0.75, 0.25, 0.5], ["Si", "2c", 0.25, 0.25, 0.868]], "relaxed_in": "r²SCAN", "before_relaxation": {"source": "a calculated one from the Materials Project", "space_group": "P4/nmm", "origin_choice": 2, "cell": {"a": 4.21, "c": 9.867}, "sites": [["Sm", "2c", 0.25, 0.25, 0.2555], ["Pt", "2a", 0.75, 0.25, 0], ["Pt", "2c", 0.25, 0.25, 0.6224], ["Si", "2b", 0.75, 0.25, 0.5], ["Si", "2c", 0.25, 0.25, 0.8669]]}}, "notes_on_the_results": {"notes": ["Learned potentials relaxed some other structures of this formula and put them higher, and DFT didn't calculate them. The nearest is in space group I4/mmm, and is estimated to lie about 75 meV per atom higher.", "The relaxed crystal is itself among the listed phases, one from the Materials Project, and the Materials Project or the COD lists a sample in its space group.", "No lower state came from starting with parallel or opposed spins."]}, "run_times": {"relaxation_and_ground_state": ["The learned potential PET-OMat, first guess at the structure, which DFT may not use (10 atoms): 7 s on 4 vCPUs (AMD EPYC).", "Our DFT code, r²SCAN single point, 10 runs: from 9 s (10 atoms, 216 k-points, light settings) to 30 s (20 atoms, 98 k-points, spin-polarised, light settings) on 4 vCPUs, summing to 2.4 min.", "Our DFT code, r²SCAN single point, 2 runs (20 atoms, spin-polarised, light settings): 16 s (108 k-points) and 20 s (100 k-points) on 16 vCPUs (AMD EPYC).", "Our DFT code, r²SCAN relaxation, 2 runs (10 atoms, 4 steps): 8 s (256 k-points) and 10 s (486 k-points) on 16 vCPUs (AMD EPYC).", "Our DFT code, r²SCAN single point with band energies (10 atoms, 256 k-points, bands at 126 k-points): 11 s on 16 vCPUs (AMD EPYC)."]}}